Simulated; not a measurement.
{"formula": "Mn2FeAuN", "space_group": "P4/mmm", "property": "optical response and colour of a metal", "method": {"name": "r²SCAN", "program": "dft", "known_error": "In our tests on 21 metals, its reflectance near 633 nm missed the measured one by 4 percentage points in the median, but by 19 to 28 in copper, TiN and AuAl₂, and in an earlier test by 38 in VN."}, "notes": ["The spectrum is that of independent particles, without local fields or spin–orbit coupling. The free electrons' damping isn't calculated, but taken as 0.1 eV. The transitions between bands are smeared by 0.1 eV, and their lifetimes, which would smooth peaks and dips, are left out.", "A reflectance is a flat surface's at normal incidence, and the colour is that of its mirror reflection in daylight. They and ε are means over polarisations. The film is free-standing and has that mean ε, and the sunlight is AM1.5G. The sphere is far smaller than the wavelength, and a value for a range is a mean over photon energy. The dip is the lowest clear local minimum from 390 to 750 nm, and its place is only rough.", "r²SCAN puts the filled d bands of Au too high, so any transitions from them begin too low, in a true metal by some tenths of an eV. These are the figures of the magnetic order that is given, and can change much with that order. The plasma energy and colour can be far off if the moments are false.", "The lowest plasmon is taken as the first energy at which ε₁ rises through zero with an ε₂ under 2, or under 5 if that zero is sharp. The strongest peak of energy loss can lie far higher. Over 8 eV ε₁ often grazes zero, so the plasmon can be many eV wide, and another zero could have counted. Its energy hasn't been tested against measurement.", "The remaining notes are on the crystal's structure and ground state.", "r²SCAN can give a metal moments that are too large, or that the real one lacks, and can choose the wrong order.", "r²SCAN's large moments on Mn made several metals' volumes over 5% too large in our tests.", "r²SCAN puts the magnetic metals Cr, Fe and Co too low in energy beside many of their compounds, so this crystal's energy above the hull may be too high."], "values": {"unscreened_plasma_energy_of_free_electrons_eV": 3.36, "least_unscreened_plasma_energy_over_polarisations_eV": 3.24, "polarisation_of_plasmon_and_onset": "none, as they are those of the mean ε", "lowest_plasmon_eV": 21.11, "interband_onset_eV": null, "reflectance_percent": {"450 nm": 39, "550 nm": 47, "633 nm": 48, "650 nm": 47}, "permittivity_at_633_nm": {"ε1": 5.7, "ε2": 18}, "dip_in_reflectance": {"wavelength_nm": 450, "reflectance_percent": 39}, "interband_ε2": {"0.5 eV": 26, "0.75 eV": 24, "1 eV": 24, "1.25 eV": 19, "1.5 eV": 19, "2 eV": 18, "3 eV": 15, "5 eV": 9.8}, "colour_CIELAB": {"L*": 74, "a*": -1, "b*": 6, "C*": 6}, "sunlight_absorbed_by_an_opaque_piece_percent": 51, "daylight_through_a_10_nm_film_percent": 28, "width_of_hyperbolic_range_eV": 0.0, "absorption_of_a_small_sphere_in_water_um2_per_um3": {"400 to 700 nm": 14, "700 to 1350 nm": 5.8}, "mean_interband_ε2_from_800_to_2500_nm": 22}, "structure": {"cell": {"a": 4.058, "c": 3.793}, "sites": [["Mn", "2e", 0, 0.5, 0.5], ["Fe", "1a", 0, 0, 0], ["Au", "1c", 0.5, 0.5, 0], ["N", "1b", 0, 0, 0.5]], "relaxed_in": "r²SCAN", "starting_structure": "a calculated one from the Alexandria database"}, "ground_state": {"method": "r²SCAN", "program": "dft", "energy_above_hull_meV_per_atom": 27, "magnetic_order": "ferromagnetic"}, "notes_on_the_results": {"notes": ["The free electrons' plasma energy is 3.36 eV (3.4 across c and 3.2 along c). The mean ε₁ first rises through zero at 0.68 eV, but with an ε₂ of 27 that is too damped to count as a plasmon. The lowest zero that is sharp, or has little loss, is the plasmon at 21.11 eV.", "The mean ε₂ of the transitions between bands is already over 1 at 0.3 eV, the lowest energy that is looked at, so no onset is given. A clear window, in which it stays under 1 just above the plasmon, is looked for only where the plasmon lies under 5 eV.", "Between 0.5 and 5 eV, a small sphere of it in water absorbs with its most prominent peak at 2.66 eV, where its cross-section for each volume is 19 μm² per μm³ and ε is 2.4 + 11i for the polarisation that absorbs most. By 5 eV that cross-section has risen further, to 44. The sphere's plasmon needs ε₁ near −3.5 and a small ε₂.", "From 3.29 eV to 3.41 eV, ε₁ is negative for one polarisation and positive for another, and that is the widest of several such stretches. But to count as hyperbolic it has to be larger in size than ε₂ in both, and no such range is 0.05 eV wide. Within that stretch it comes nearest at 3.32 eV, where ε is 1.6 + 12i across c and −0.32 + 14i along c."]}, "run_times": {"this_property": ["r²SCAN single point with independent-particle optics (5 atoms, 1,728 k-points, 77 bands, k·p interpolation between the k-points, spin-polarised): 2.1 min on 4 vCPUs (AMD EPYC)."]}}